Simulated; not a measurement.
{"formula": "BiMnIn2S6", "space_group": "P2_1/m", "property": "infrared spectrum", "method": {"name": "r²SCAN+rVV10, from the harmonic vibrations at Γ and the Born charges, with those charges from Berry phases, and with the electronic permittivity in PBEsol+U (U = 3.9 eV on Mn)", "program": "dft", "known_error": "In our tests of r²SCAN on 200 measured infrared and Raman lines of 41 crystals, half of the frequencies were within 1.6% and nine in ten within 7%, soft ones worst, but no intensity was compared with a measurement; none of those tests was on a magnet."}, "notes": ["By symmetry, the optical modes are 20Ag + 10Bg, seen in Raman spectra alone; and 9Au + 18Bu, seen in infrared spectra alone.", "Only a few kinds of bond are examined in naming a mode's motion, so it may also stretch others.", "The magnetic order has less symmetry than the atoms, and the modes are averaged over its domains, so any splitting that it causes is left out.", "The lines are at their harmonic, transverse frequencies. Stability away from Γ wasn't calculated. Intensities are areas, averaged over directions and for a mole of the formula as it's written. A relative one has the largest as 100, and is null where symmetry forbids the line. Brackets give the direction of the field that is absorbed. Only the main shares of the kinetic energy are given.", "The values leave out spin–orbit coupling.", "The remaining notes are on the crystal's structure and ground state.", "Without a U, the gap in r²SCAN+rVV10 of a compound with moments on an open d shell can be several times too narrow.", "r²SCAN+rVV10 can choose the wrong magnetic order, or give one to a crystal that really has none."], "caution": "Some of these results are doubtful; see the notes after them.", "values": {"infrared_active_lines": 27, "strongest_line_cm-1": 312, "its_intensity_km_per_mol": 972, "total_intensity_km_per_mol": 5389, "highest_polar_longitudinal_frequency_cm-1": 405, "lines": [{"frequency_cm-1": 35, "symmetry": "Bg", "relative_intensity": null, "raman_active": true, "kinetic_energy": "Bi 93%"}, {"frequency_cm-1": 37, "symmetry": "Ag", "relative_intensity": null, "raman_active": true, "kinetic_energy": "Bi 33%, In 28%, S 21%"}, {"frequency_cm-1": 38, "symmetry": "Au (∥ b)", "relative_intensity": 4, "raman_active": false, "kinetic_energy": "Bi 40%, In 30%, S 21%"}, {"frequency_cm-1": 42, "symmetry": "Bu (⊥ b)", "relative_intensity": 1, "raman_active": false, "kinetic_energy": "Bi 47%, S 27%, In 19%"}, {"frequency_cm-1": 43, "symmetry": "Ag", "relative_intensity": null, "raman_active": true, "kinetic_energy": "Mn 40%, S 37%"}, {"frequency_cm-1": 55, "symmetry": "Ag", "relative_intensity": null, "raman_active": true, "kinetic_energy": "Bi 76%"}, {"frequency_cm-1": 56, "symmetry": "Bg", "relative_intensity": null, "raman_active": true, "kinetic_energy": "In 53%, S 27%, Mn 20%"}, {"frequency_cm-1": 62, "symmetry": "Au (∥ b)", "relative_intensity": 0, "raman_active": false, "kinetic_energy": "In 64%, Bi 21%"}, {"frequency_cm-1": 64, "symmetry": "Bu (⊥ b)", "relative_intensity": 1, "raman_active": false, "kinetic_energy": "Mn 49%, S 30%"}, {"frequency_cm-1": 66, "symmetry": "Ag", "relative_intensity": null, "raman_active": true, "kinetic_energy": "In 58%, Bi 20%, S 16%"}, {"frequency_cm-1": 70, "symmetry": "Bg", "relative_intensity": null, "raman_active": true, "kinetic_energy": "In 62%, S 24%"}, {"frequency_cm-1": 72, "symmetry": "Bu (⊥ b)", "relative_intensity": 6, "raman_active": false, "kinetic_energy": "In 49%, Bi 30%, S 22%"}, {"frequency_cm-1": 86, "symmetry": "Ag", "relative_intensity": null, "raman_active": true, "kinetic_energy": "In 76%, S 16%"}, {"frequency_cm-1": 89, "symmetry": "Au (∥ b)", "relative_intensity": 1, "raman_active": false, "kinetic_energy": "Mn 40%, S 37%, In 23%"}, {"frequency_cm-1": 94, "symmetry": "Bu (⊥ b)", "relative_intensity": 6, "raman_active": false, "kinetic_energy": "In 70%, S 22%"}, {"frequency_cm-1": 94, "symmetry": "Bg", "relative_intensity": null, "raman_active": true, "kinetic_energy": "In 50%, S 25%, Mn 25%"}, {"frequency_cm-1": 108, "symmetry": "Bu (⊥ b)", "relative_intensity": 6, "raman_active": false, "kinetic_energy": "S 59%, In 22%, Bi 17%"}, {"frequency_cm-1": 108, "symmetry": "Ag", "relative_intensity": null, "raman_active": true, "kinetic_energy": "S 51%, In 31%, Mn 17%"}, {"frequency_cm-1": 115, "symmetry": "Ag", "relative_intensity": null, "raman_active": true, "kinetic_energy": "In 36%, Bi 32%, S 29%"}, {"frequency_cm-1": 120, "symmetry": "Bu (⊥ b)", "relative_intensity": 4, "raman_active": false, "kinetic_energy": "In 50%, S 24%"}, {"frequency_cm-1": 127, "symmetry": "Au (∥ b)", "relative_intensity": 97, "raman_active": false, "kinetic_energy": "S 89%"}, {"frequency_cm-1": 146, "symmetry": "Ag", "relative_intensity": null, "raman_active": true, "kinetic_energy": "In 59%, S 36%"}, {"frequency_cm-1": 173, "symmetry": "Bu (⊥ b)", "relative_intensity": 51, "raman_active": false, "kinetic_energy": "S 57%, In 36%"}, {"frequency_cm-1": 182, "symmetry": "Au (∥ b)", "relative_intensity": 25, "raman_active": false, "kinetic_energy": "S 92%"}, {"frequency_cm-1": 185, "symmetry": "Ag", "relative_intensity": null, "raman_active": true, "kinetic_energy": "S 75%, In 21%"}, {"frequency_cm-1": 188, "symmetry": "Bg", "relative_intensity": null, "raman_active": true, "kinetic_energy": "S 99%"}, {"frequency_cm-1": 196, "symmetry": "Ag", "relative_intensity": null, "raman_active": true, "kinetic_energy": "S 73%, Mn 17%"}, {"frequency_cm-1": 199, "symmetry": "Bg", "relative_intensity": null, "raman_active": true, "kinetic_energy": "S 100%"}, {"frequency_cm-1": 202, "symmetry": "Bu (⊥ b)", "relative_intensity": 13, "raman_active": false, "kinetic_energy": "S 86%"}, {"frequency_cm-1": 209, "symmetry": "Ag", "relative_intensity": null, "raman_active": true, "kinetic_energy": "S 81%, In 15%"}, {"frequency_cm-1": 209, "symmetry": "Bu (⊥ b)", "relative_intensity": 5, "raman_active": false, "kinetic_energy": "S 84%"}, {"frequency_cm-1": 216, "symmetry": "Bg", "relative_intensity": null, "raman_active": true, "kinetic_energy": "S 94%"}, {"frequency_cm-1": 218, "symmetry": "Au (∥ b)", "relative_intensity": 19, "raman_active": false, "kinetic_energy": "S 95%"}, {"frequency_cm-1": 220, "symmetry": "Bu (⊥ b)", "relative_intensity": 61, "raman_active": false, "kinetic_energy": "S 80%, In 17%"}, {"frequency_cm-1": 224, "symmetry": "Au (∥ b)", "relative_intensity": 8, "raman_active": false, "kinetic_energy": "S 83%, In 17%"}, {"frequency_cm-1": 228, "symmetry": "Bu (⊥ b)", "relative_intensity": 71, "raman_active": false, "kinetic_energy": "S 72%, Mn 18%"}, {"frequency_cm-1": 233, "symmetry": "Ag", "relative_intensity": null, "raman_active": true, "kinetic_energy": "S 85%"}, {"frequency_cm-1": 238, "symmetry": "Bg", "relative_intensity": null, "raman_active": true, "kinetic_energy": "S 84%, In 16%"}, {"frequency_cm-1": 249, "symmetry": "Au (∥ b)", "relative_intensity": 0, "raman_active": false, "kinetic_energy": "S 84%, In 15%"}, {"frequency_cm-1": 256, "symmetry": "Ag", "relative_intensity": null, "raman_active": true, "kinetic_energy": "S 91%"}, {"frequency_cm-1": 260, "symmetry": "Bg", "relative_intensity": null, "raman_active": true, "kinetic_energy": "S 85%"}, {"frequency_cm-1": 261, "symmetry": "Bu (⊥ b)", "relative_intensity": 21, "raman_active": false, "kinetic_energy": "S 89%"}, {"frequency_cm-1": 267, "symmetry": "Bu (⊥ b)", "relative_intensity": 1, "raman_active": false, "kinetic_energy": "S 83%"}, {"frequency_cm-1": 268, "symmetry": "Ag", "relative_intensity": null, "raman_active": true, "kinetic_energy": "S 74%, Mn 21%"}, {"frequency_cm-1": 272, "symmetry": "Ag", "relative_intensity": null, "raman_active": true, "kinetic_energy": "S 86%"}, {"frequency_cm-1": 274, "symmetry": "Bu (⊥ b)", "relative_intensity": 0, "raman_active": false, "kinetic_energy": "S 84%"}, {"frequency_cm-1": 278, "symmetry": "Ag", "relative_intensity": null, "raman_active": true, "kinetic_energy": "S 92%"}, {"frequency_cm-1": 291, "symmetry": "Bu (⊥ b)", "relative_intensity": 5, "raman_active": false, "kinetic_energy": "S 87%"}, {"frequency_cm-1": 293, "symmetry": "Ag", "relative_intensity": null, "raman_active": true, "kinetic_energy": "S 84%"}, {"frequency_cm-1": 301, "symmetry": "Bu (⊥ b)", "relative_intensity": 5, "raman_active": false, "kinetic_energy": "S 93%"}, {"frequency_cm-1": 301, "symmetry": "Ag", "relative_intensity": null, "raman_active": true, "kinetic_energy": "S 97%"}, {"frequency_cm-1": 312, "symmetry": "Bg", "relative_intensity": null, "raman_active": true, "kinetic_energy": "S 57%, Mn 42%", "motion": "stretches Mn–S"}, {"frequency_cm-1": 312, "symmetry": "Au (∥ b)", "relative_intensity": 100, "raman_active": false, "kinetic_energy": "S 57%, Mn 43%", "motion": "stretches Mn–S"}, {"frequency_cm-1": 326, "symmetry": "Bu (⊥ b)", "relative_intensity": 1, "raman_active": false, "kinetic_energy": "S 80%, Mn 17%", "motion": "stretches Mn–S"}, {"frequency_cm-1": 331, "symmetry": "Ag", "relative_intensity": null, "raman_active": true, "kinetic_energy": "S 78%, Mn 19%", "motion": "stretches Mn–S"}, {"frequency_cm-1": 381, "symmetry": "Ag", "relative_intensity": null, "raman_active": true, "kinetic_energy": "S 68%, Mn 32%", "motion": "stretches Mn–S"}, {"frequency_cm-1": 393, "symmetry": "Bu (⊥ b)", "relative_intensity": 42, "raman_active": false, "kinetic_energy": "S 65%, Mn 34%", "motion": "stretches Mn–S"}]}, "structure": {"cell": {"a": 11.212, "b": 3.866, "c": 12.37, "beta": 115.11}, "sites": [["Bi", "2e", 0.0992, 0.25, 0.3932], ["Mn", "2e", 0.608, 0.25, 0.8933], ["In", "2e", 0.2274, 0.25, 0.7696], ["In", "2e", 0.4603, 0.25, 0.3618], ["S", "2e", -0.0011, 0.25, 0.7709], ["S", "2e", 0.2973, 0.25, 0.1325], ["S", "2e", 0.4299, 0.25, 0.7087], ["S", "2e", 0.6534, 0.25, 0.5748], ["S", "2e", 0.6568, 0.25, 0.0903], ["S", "2e", 0.8666, 0.25, 0.4]], "relaxed_in": "r²SCAN+rVV10", "starting_structure": "a calculated one from the Open Quantum Materials Database"}, "ground_state": {"method": "r²SCAN+rVV10", "program": "dft", "energy_above_hull_meV_per_atom": 84, "magnetic_order": "antiferromagnetic"}, "notes_on_the_results": {"notes": ["HSE06 gave no electronic permittivity. One of its runs stopped before its end. So PBEsol stood in for HSE06, with a U of 3.9 eV on Mn. In our tests PBEsol+U's value was 8 to 34% above HSE06's in seven magnets, and 81% in one with a narrow gap, so it doesn't compare well with another crystal's in HSE06.", "The second strongest line, at 127 cm⁻¹, is 97% as strong as the strongest, so a small error could make them change places.", "The Born charges, as means over directions and each element's atoms, are 4.30 for Bi, 2.60 for Mn, 3.79 for In and −2.41 for S. A line's dipole needn't follow from the mean Born charges, since their principal values run from 2.71 to 5.74 for Bi, from 1.08 to 3.68 for Mn, from 2.14 to 5.25 for In and from −4.54 to −0.39 for S.", "The remaining notes are on the crystal's structure and ground state.", "The crystal's relaxation moved far from the starting structure.", "The ground state's band edges weren't searched for again with spin–orbit coupling, so its gap with that may be too wide."]}, "run_times": {"this_property": ["r²SCAN+rVV10 finite-difference Γ-point phonons with their ground state (40 atoms, 45 k-points, spin-polarised): 2.9 h on 16 vCPUs (Intel Xeon).", "r²SCAN+rVV10 single point with Berry-phase polarisation, 61 runs (40 atoms, 60 k-points, spin-polarised): 95 s to 5.7 min each on 16 vCPUs (Intel Xeon), summing to 3.4 h.", "HSE06 single point (40 atoms, 12 k-points, spin-polarised): 4.5 min on 16 vCPUs (Intel Xeon).", "HSE06 DFPT permittivity and Born charges with their ground state, unfinished (40 atoms, 12 k-points, spin-polarised): 15 h on 32 vCPUs (Intel Xeon).", "PBEsol+U single point, 3 runs (40 atoms, spin-polarised): from 26 s (12 k-points) to 40 s (45 k-points) on 16 vCPUs (Intel Xeon), summing to 1.8 min.", "PBEsol+U search for the lowest filling of the orbitals (40 atoms, 4 k-points, spin-polarised, light settings): 97 s on 4 vCPUs (Intel Xeon).", "PBEsol+U single point with band energies, 3 runs (40 atoms, 45 k-points, spin-polarised): from 2.5 min (bands at 45 k-points) to 2.9 min (bands at 118 k-points) on 16 vCPUs (Intel Xeon), summing to 8.2 min.", "PBEsol+U DFPT permittivity and Born charges with their ground state (40 atoms, 45 k-points, further k-points of its own for the field's response, spin-polarised): 17 min on 16 vCPUs (AMD EPYC).", "Together these used 600 vCPU-hours."]}}